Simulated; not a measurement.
{"step": "CH3CH* → CH3C* + H*", "face": "θ-CuAl₂(001)", "about": "Part of a network of reactions for the thermal atomic layer deposition of CuAl2 on itself. The slab was cut from the crystal at rev-vdW-DF2's lattice (a = 6.044, c = 4.870 Å), and is 7.1 Å thick, with its lowest 55% of atoms held and Al outermost. In rev-vdW-DF2 it had the lowest surface energy of 29 endings of 9 low-index faces that aren't polar, each in its smallest cell, at chemical potentials midway between those of the film's equilibria with its two neighbouring solids. In rev-vdW-DF2's tests of this slab with Cl, CO and an adatom, a finer k-mesh than the energies' moved an energy of adsorption by up to 0.07 eV (5.8%), a wider cell (where the site was the same) by 0.02 eV (1.8%), and more held layers by 0.10 eV (8.0%), where the percentages are of those energies' mean size. The film is taken to be this form of the crystal, though it may grow in another, or be amorphous.", "method": "Plane-wave PAW DFT in our DFT code. rev-vdW-DF2 made the structures and vibrations, from starts that learned potentials proposed, and r²SCAN+rVV10, optB88-vdW and RPBE are single points on those structures. optB88-vdW is close kin to rev-vdW-DF2, so their agreement shows little, and RPBE has no dispersion, so it binds large fragments too weakly. A star marks what is adsorbed. Each fragment is alone in its cell on a clean face, where a film that grows is crowded and rough. Energies are electronic, with no zero-point energy unless they say so. The slab is Al64Cu24, with its lowest 48 atoms held, in a cell of 1.46 nm² by 25 Å, with a dipole correction. Its k-mesh is 3×3 for structures and 3×3 for energies, which are extrapolated from a Gaussian smearing of 0.2 eV. Each energy had a search for lower electronic states. rev-vdW-DF2's also tested for a magnet, and the other methods have spin only where it found one. Wavenumbers are with the slab held still, so by the reduced mass the stretch of a bond to one of its atoms is too low, by up to about half where that atom is much the lighter. Reactants and products are each at their lowest found, and apart, from runs that aren't among those timed here. Atoms count as bonded within 1.22 times the sum of their covalent radii plus 0.1 Å, and hollows of different stacking aren't told apart.", "search": "The learned potential PET-MAD began 18 scans and 40 guesses with the bonds half made, and refined the lowest, which it also tried at 24 other places. Another learned potential climbed from 32 copies of the lowest tops. DFT tried 2 of the lowest paths, and a lower one may exist. Moves between sites and conformers are taken to be faster than the step. One calculator jumped between all these structures, which is the likely cause of any warning on its trajectory's energy.", "known_errors": ["Against 15 barriers of small molecules on Ru, Rh, Ir and NiAl, derived from measurements (three are those of functionals that match molecular beams, one of them RPBE), the mean absolute error was 0.41 eV (46% of the mean size) in rev-vdW-DF2, 0.50 (55%) in r²SCAN+rVV10, 0.35 (39%) in optB88-vdW and 0.16 (18%) in RPBE. On average rev-vdW-DF2 put the 7 from the gas 0.56 eV (77%) too low, the 5 splittings on the surface 0.29 eV (31%) too low and the 3 recombinations 0.28 eV (22%) too high. In rev-vdW-DF2, 29 differences between them of over 0.2 eV (0.87 on average) were 58% off, and 86% had the right sign. So rev-vdW-DF2 missed our pass mark (0.2 eV and 25%, with differences under 50% off and 85% right in sign). RPBE met it. Trends between faces are barely tested. No measured case had a halogen, a precursor or a large ligand, or was on Mo or a silicide.", "A random 162 steps were searched again on PET-MAD alone, about three times as hard and from another seed. In rev-vdW-DF2 its top was over 0.1 eV lower (about 14% of a typical barrier) in 24, and that much higher in 11. Only 10 of the lower ones were converged saddles that lead to the products, and those were at most 0.5 eV lower.", "As a test of the program alone, VASP made r²SCAN+rVV10 single points on the same structures for 1099 steps of smaller fragments without spin. Its barriers differed from our DFT code's by a mean 0.004 eV (0.6% of their mean size), and by at most 0.03."], "outcome": "The top is a saddle that was converged on DFT's forces, with a negative curvature along its mode. DFT relaxations from its two sides gave the structures before and after it. Those could stop at 0.05 eV/Å, so either may be a shelf and no true minimum.", "top_above_the_reactants_eV": {"rev-vdW-DF2": 1.34, "r²SCAN+rVV10": 1.56, "optB88-vdW": 1.34, "RPBE": 1.35, "range": "0.22 eV, 16% of their mean size (0.22 eV without RPBE)"}, "reaction_energy_eV": {"rev-vdW-DF2": 0.38, "r²SCAN+rVV10": 0.56, "optB88-vdW": 0.29, "RPBE": 0.33, "range": "0.27 eV, 69% of their mean size (0.27 eV without RPBE)", "signs": "agree"}, "rates": {"about": "By transition-state theory, at kT/h over the highest in free energy of the top and the two sides, with no tunnelling, diffusion or count of equivalent paths. Where two fragments meet, a constant is per site, and is to be multiplied by both coverages. The adsorbate's atoms vibrate harmonically on a rigid slab, with imaginary modes and those under 50 cm⁻¹ raised to that, which understates the entropy of what is loosely bound.", "°C": [200, 300, 400], "forward": {"rev-vdW-DF2_zero_point_change_to_the_top_eV": -0.19, "rev-vdW-DF2_prefactor_over_the_top_at_300_°C_per_s": "1.4e+13", "log10_rate_constant_per_s": {"rev-vdW-DF2": [0.9, 3.1, 4.7], "r²SCAN+rVV10": [-1.5, 1.1, 3.0], "optB88-vdW": [0.8, 3.1, 4.7], "RPBE": [0.7, 3.0, 4.6], "range": [2.4, 2.0, 1.7], "range_without_RPBE": [2.4, 2.0, 1.7]}}, "backward": {"rev-vdW-DF2_zero_point_change_to_the_top_eV": -0.07, "rev-vdW-DF2_prefactor_over_the_top_at_300_°C_per_s": "1.3e+13", "log10_rate_constant_per_s": {"rev-vdW-DF2": [3.6, 5.3, 6.5], "r²SCAN+rVV10": [3.2, 5.0, 6.2], "optB88-vdW": [2.7, 4.5, 5.9], "RPBE": [2.9, 4.8, 6.1], "range": [0.9, 0.8, 0.6], "range_without_RPBE": [0.9, 0.8, 0.6]}}}, "in_rev-vdW-DF2": {"apart": {"CH3CH*": "C to 2 Al", "CH3C*": "C to 3 Al", "H*": "H to 1 Al"}, "along_the_path": {"before": {"eV_against_the_top_on_the_structures_mesh": -1.35, "parting_C1–H2_Å": 1.11, "bonded": "C to 2 Al"}, "top": {"eV_against_the_top_on_the_structures_mesh": 0.0, "parting_C1–H2_Å": 1.6, "bonded": "C to 3 Al; H to 1 Al"}, "after": {"eV_against_the_top_on_the_structures_mesh": -0.94, "parting_C1–H2_Å": 3.1, "bonded": "C to 3 Al; H to 1 Al"}}, "at_the_top": {"bonds_to_the_slab_Å": {"C1–Al(s)": [2.0, 2.0, 2.27], "H2–Al(s)": [1.85]}, "own_bonds_Å": {"C1–C3": 1.53, "C3–H4": 1.1, "C3–H5": 1.1, "C3–H6": 1.1}, "bader_charge_e": -2.08, "bader_charges_e": {"C1": -1.7, "H2": -0.41, "C3": 0.04, "H4": 0.0, "H5": -0.01, "H6": -0.01}, "work_function_eV": {"clean": 4.06, "with_it": 4.03}, "largest_move_of_a_slab_atom_Å": 0.63, "wavenumbers_cm-1": "1186i 106 144 152 248 342 471 501 982 1013 1018 1055 1354 1429 1436 2900 2953 2963", "structure_Å": "C1 0.00 0.00 1.32; H2 -1.12 -1.13 1.22; C3 0.09 0.10 2.84; H4 -0.62 -0.58 3.34; H5 -0.13 1.12 3.20; H6 1.10 -0.16 3.21; Al(s) 0.83 -1.35 0.10; Al(s) 1.45 1.44 0.32; Al(s) -1.35 0.83 0.09; Al(s) -2.25 -2.25 0.27"}}, "doubts": ["Some of these results are doubtful; see the notes after them."], "notes_on_the_results": {"doubts": ["The top moves distant atoms of the slab by up to 0.41 Å, so its energy may include a change of the face itself."]}, "run_times": ["a search for a fragment's poses with the learned potential PET-MAD (94 atoms): 129 s on 16 vCPUs (AMD EPYC).", "a search for a step's saddles with the learned potential PET-MAD (94 atoms): 450 s on 16 vCPUs (AMD EPYC).", "rev-vdW-DF2 search for a saddle and its ends in our DFT code, with the learned potential PET-MAD choosing the steps (94 atoms): 981 s on 16 vCPUs (AMD EPYC).", "rev-vdW-DF2 relaxation of a slab in our DFT code (88 atoms): 45 s on 16 vCPUs (AMD EPYC).", "rev-vdW-DF2 single point on a slab in our DFT code, with a search for lower electronic states, 3 runs (88 to 94 atoms): 29 to 306 s each on 16 vCPUs (AMD EPYC).", "r²SCAN+rVV10 single point on a slab in our DFT code, with a search for lower electronic states, 2 runs (88 to 94 atoms): 112 to 165 s each on 16 vCPUs (AMD EPYC).", "optB88-vdW single point on a slab in our DFT code, with a search for lower electronic states, 2 runs (88 to 94 atoms): 32 to 73 s each on 16 vCPUs (AMD EPYC).", "RPBE single point on a slab in our DFT code, with a search for lower electronic states, 2 runs (88 to 94 atoms): 34 to 54 s each on 16 vCPUs (AMD EPYC).", "searches for saddles and their ends with a learned potential, and not DFT (94 atoms): 12 s on one shared H100.", "rev-vdW-DF2 force constants of an adsorbate by finite differences in our DFT code (94 atoms): 1,063 s on 16 vCPUs (AMD EPYC)."]}